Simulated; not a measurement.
{"fragment": "CCC", "formula": "C3", "face": "RhAl(110)", "about": "Part of a survey of atoms and small clusters of C, B, Si and P, some with N or O, which a precursor or co-reactant might leave in the thermal atomic layer deposition of RhAl on itself. The slab was cut from the crystal at rev-vdW-DF2's lattice (a = 2.990 Å), and is 6.4 Å thick, with its lowest 50% of atoms held and Al and Rh outermost. In rev-vdW-DF2 it had the lowest surface energy of 8 endings of 5 low-index faces that aren't polar, each in its smallest cell, at chemical potentials midway between those of the film's equilibria with its two neighbouring solids. In rev-vdW-DF2's tests of this slab with Cl, CO and an adatom, a finer k-mesh than the energies' moved an energy of adsorption by up to 0.04 eV (2.3%), a wider cell (where the site was the same) by 0.009 eV (0.5%), and more held layers by 0.06 eV (3.7%), where the percentages are of those energies' mean size.", "method": "Plane-wave PAW DFT. rev-vdW-DF2 made the structures and vibrations, from starts that learned potentials proposed, and r²SCAN+rVV10, optB88-vdW and RPBE are single points on those structures. optB88-vdW is close kin to rev-vdW-DF2, so their agreement shows little, and RPBE has no dispersion, so it binds large fragments too weakly. A star marks what is adsorbed. Each fragment is alone in its cell on a clean face, where a film that grows is crowded and rough. Energies are electronic, with no zero-point energy unless they say so. The slab is Al32Rh32, with its lowest 32 atoms held, in a cell of 1.01 nm² by 22.5 Å, with a dipole correction. Its k-mesh is 2×2 shifted for structures and 3×3 for energies, which are extrapolated from a Gaussian smearing of 0.2 eV. Each energy had a search for lower electronic states. rev-vdW-DF2's also tested for a magnet, and the other methods have spin only where it found one. Free molecules and solids were relaxed in rev-vdW-DF2 too, in cells and meshes of their own, and each method has one cutoff for them and the slab. Atoms count as bonded within 1.22 times the sum of their covalent radii plus 0.1 Å, and hollows of different stacking aren't told apart. Wavenumbers are with the slab held still, so by the reduced mass the stretch of a bond to one of its atoms is too low, by up to about half where that atom is much the lighter.", "search": "The learned potential PET-MAD relaxed 112 starts, which were made by docking it at random sites. It then tried 64 changes to the lowest. Another learned potential relaxed 144 more starts. DFT relaxed 5 of the proposed structures.", "known_errors": ["Against 9 binding energies of H, O and small molecules on Ru, Rh and Ir, derived from measurements, the mean absolute error was 0.33 eV (29% of the mean size) in rev-vdW-DF2, 0.49 (43%) in r²SCAN+rVV10, 0.33 (29%) in optB88-vdW and 0.29 (25%) in RPBE. In rev-vdW-DF2, all of them were too strong. RPBE's error is mostly that of NH₃ and two alkanes, which it binds too weakly or not at all. In rev-vdW-DF2, 7 differences between them of over 0.2 eV (0.61 on average) were 25% off, and 100% had the right sign. So rev-vdW-DF2 missed our pass mark (0.2 eV and 25%, with differences under 50% off and 85% right in sign). Trends between faces are barely tested. No measured case had a halogen, a precursor or a large ligand, or was on Mo or a compound.", "No measured case had B, Si, P, a bare cluster or a C–C scission, and the error in an energy of formation grows with each atom.", "A random 75 early fragments were searched again, about three times as hard and from another seed. In rev-vdW-DF2 that found a state over 0.1 eV lower (3% of a mean formation energy) in 6 of them, by at most 0.8 eV. The larger ones among them had had about 50 to 65 starts on PET-MAD, where later ones have 112."], "formation_energy_eV": {"reaction": "3 CH4(g) → CCC* + 6 H2(g)", "rev-vdW-DF2": 6.5, "r²SCAN+rVV10": 7.07, "optB88-vdW": 6.49, "RPBE": 7.49, "range": "1.00 eV, 15% of their mean size (0.58 eV without RPBE)", "signs": "agree"}, "formation_energy_per_atom_eV": {"rev-vdW-DF2": 2.17, "r²SCAN+rVV10": 2.36, "optB88-vdW": 2.16, "RPBE": 2.5}, "in_rev-vdW-DF2": {"bonded": "C to 1 Al and 2 Rh (×2); C to 1 Rh", "bonds_to_the_slab_Å": {"C1–Al(s)": [2.02], "C1–Rh(s)": [2.15, 2.25], "C2–Rh(s)": [2.15], "C3–Al(s)": [2.02], "C3–Rh(s)": [2.15, 2.25]}, "own_bonds_Å": {"C1–C2": 1.35, "C2–C3": 1.35}, "bader_charge_e": -1.74, "bader_charges_e": {"C1": -0.71, "C2": -0.33, "C3": -0.71}, "work_function_eV": {"clean": 5.05, "with_it": 5.21}, "d_band_centre_of_the_bonded_atoms_when_clean_eV": -1.61, "largest_move_of_a_slab_atom_Å": 0.33, "wavenumbers_cm-1": "223 318 367 405 411 518 524 1129 1499", "poses_and_their_eV_above_it_on_the_structures_mesh": [["C to 1 Al and 2 Rh (×2); C to 1 Rh", 0.0], ["C to 2 Al and 1 Rh; C to 1 Al and 1 Rh; C to 1 Al and 2 Rh", 0.03], ["C to 2 Al and 1 Rh (×2); C to 1 Al", 0.22], ["C to 1 Al and 2 Rh (×2); C to 1 Al", 0.27], ["C to 1 Al and 2 Rh; C to 1 Al and 1 Rh; C to 2 Al and 1 Rh", 0.28]], "structure_Å": "C1 0.00 0.00 1.26; C2 -0.75 -1.06 1.63; C3 -1.50 -2.12 1.26; Al(s) 1.45 -0.76 0.07; Rh(s) 0.27 1.69 -0.03; Rh(s) -1.56 -0.48 -0.28; Al(s) -0.30 -3.23 0.06; Rh(s) -3.00 -2.94 -0.03"}, "run_times": ["a search for a fragment's poses with the learned potential PET-MAD (67 atoms): 175 s on 16 vCPUs (AMD EPYC).", "relaxations with a learned potential, and not DFT (67 atoms): 14 s on one shared H100.", "rev-vdW-DF2 relaxation of a slab, 6 runs (64 to 67 atoms): 21 to 136 s each on 16 vCPUs (AMD EPYC, Intel Xeon).", "rev-vdW-DF2 single point on a slab, with a search for lower electronic states, 4 runs (64 to 67 atoms): 12 to 141 s each on 16 vCPUs (AMD EPYC).", "r²SCAN+rVV10 single point on a slab, with a search for lower electronic states, 2 runs (64 to 67 atoms): 55 to 138 s each on 16 vCPUs (AMD EPYC, Intel Xeon).", "optB88-vdW single point on a slab, with a search for lower electronic states, 2 runs (64 to 67 atoms): 19 to 47 s each on 16 vCPUs (AMD EPYC).", "RPBE single point on a slab, with a search for lower electronic states, 2 runs (64 to 67 atoms): 16 to 22 s each on 16 vCPUs (AMD EPYC).", "rev-vdW-DF2 force constants of an adsorbate by finite differences in the DFT code (67 atoms): 194 s on 16 vCPUs (AMD EPYC)."]}